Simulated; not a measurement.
{"formula": "V3CP", "space_group": "Cmcm", "property": "electric field gradients and quadrupole couplings", "method": {"name": "r²SCAN", "program": "dft", "known_error": "In our tests on 74 crystals, 83 quadrupole couplings of various elements lay typically 10% from the measured ones, and within 25% four times in five, though small ones can be far off."}, "notes": ["The gradients are for atoms at rest. Vzz is the tensor's principal value of largest size. A coupling is the size of eQVzz/h, for the isotope's tabulated quadrupole moment Q (Stone, IAEA, INDC(NDS)-0833, 2021). A site's number counts its element's sites in the structure's order."], "caution": "Some of these results are doubtful; see the notes after them.", "values": {"sites": {"V1": {"Vzz_1e21_V_per_m2": -8.68, "asymmetry": 0.49, "Vzz_axis": "along c", "isotope": "51V", "quadrupole_coupling_size_MHz": 10.9, "highest_NQR_line_MHz": 2.28}, "V2": {"Vzz_1e21_V_per_m2": 1.03, "asymmetry": 0.17, "Vzz_axis": "along c", "isotope": "51V", "quadrupole_coupling_size_MHz": 1.29, "highest_NQR_line_MHz": 0.275}, "C": {"Vzz_1e21_V_per_m2": -0.94, "asymmetry": 0.24}, "P": {"Vzz_1e21_V_per_m2": -1.58, "asymmetry": 0.24}}}, "structure": {"cell": {"a": 3.108, "b": 9.622, "c": 7.48}, "sites": [["V", "4c", 0, 0.0639, 0.25], ["V", "8f", 0, 0.3648, 0.0551], ["C", "4a", 0, 0, 0], ["P", "4c", 0, 0.746, 0.25]], "relaxed_in": "r²SCAN", "starting_structure": "a calculated one from the Materials Project"}, "ground_state": {"method": "r²SCAN", "program": "dft", "energy_above_hull_meV_per_atom": 11, "magnetic_order": "none"}, "notes_on_the_results": {"notes": ["By Löwdin's projections, V1's d orbitals hold 3.98 electrons, and dxy + dx²−y² − (dxz + dyz)/2 − dz² is −0.07, with z along the axis of Vzz; V2's d orbitals hold 4.02 electrons, and dxy + dx²−y² − (dxz + dyz)/2 − dz² is −0.09, with z along the axis of Vzz. These counts move charge from anions to cations, so they compare only between sites with like neighbours, and to about 0.03 electron. A positive imbalance makes Vzz more positive, but uneven p orbitals, which aren't counted, often outweigh it.", "At C and P, a coarser mesh of k-points may change the gradient by up to a quarter, or by 0.04 × 10²¹ V/m² where it is small."]}, "run_times": {"this_property": ["r²SCAN single point with electric field gradients, 2 runs (10 atoms): 6 s (1,600 k-points) and 11 s (3,456 k-points) on 16 vCPUs (AMD EPYC).", "r²SCAN single point (10 atoms, 800 k-points): 24 s on 4 vCPUs (AMD EPYC).", "Together these used 6.1 vCPU-minutes."]}}